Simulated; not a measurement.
{"formula": "BiTeO4", "space_group": "C2/c", "property": "relaxed structure and formation energy", "method": {"name": "r²SCAN", "program": "dft", "known_error": "On oxides and halides in our tests, it missed measured formation enthalpies by 0.07 eV per atom and volumes by 1% on average. Its competing phases and elements may have used any of our builds. Put on one zero, their energies agreed within 0.13 meV per atom in nine of ten, but about one magnetic run in fifty ended in another state."}, "notes": ["The values with spin–orbit coupling rest on a further run, with no atom moved. All the others leave it out. In our tests on four compounds of Pb, formation energies lay 0.12 eV per atom below measured enthalpies on average without the coupling, and 0.03 below with it.", "The hull is built from a list of measured and predicted phases of these elements, in the same method. Most of those were relaxed by a learned potential and then loosely by DFT, which in a few left the potential's cell as it was.", "Without spin–orbit coupling, which lowers free atoms of Tl, Pb, Bi and Po, the cohesive energy is too high.", "The states at the Fermi level are averaged over about 0.1 eV.", "A label such as O1 counts that element's sites, in the structure's order.", "The formation energy is relative to rhombohedral Bi, trigonal Te and O₂ molecules."], "structure": {"cell": {"a": 12.359, "b": 5.041, "c": 5.734, "beta": 102.97}, "sites": [["Bi", "4e", 0, 0.2216, 0.25], ["Te", "4c", 0.25, 0.25, 0], ["O", "8f", 0.0953, 0.0844, 0.9631], ["O", "8f", 0.1918, 0.51, 0.214]], "relaxed_in": "r²SCAN", "before_relaxation": {"source": "a calculated one from the Alexandria database", "space_group": "C2/c", "cell": {"a": 12.434, "b": 5.081, "c": 5.838, "beta": 101.72}, "sites": [["Bi", "4e", 0, 0.2221, 0.25], ["Te", "4c", 0.25, 0.25, 0], ["O", "8f", 0.0951, 0.087, 0.9616], ["O", "8f", 0.1902, 0.4948, 0.2279]]}}, "values": {"formation_energy_eV_per_atom": -1.094, "energy_above_hull_meV_per_atom": 135, "cohesive_energy_eV_per_atom": 3.75, "band_gap_eV": 0.0, "states_at_fermi_level_per_eV_per_atom": 0.15, "unenhanced_sommerfeld_coefficient_mJ_per_K2_per_mol_of_atoms": 0.36, "density_g_per_cm3": 7.64, "volume_Å3_per_atom": 14.51, "magnetic_order": "none", "formation_energy_with_spin_orbit_eV_per_atom": -1.009, "band_gap_with_spin_orbit_eV": 0.0, "states_at_fermi_level_with_spin_orbit_per_eV_per_atom": 0.15, "dimensions_of_bonding": 3, "is_polar": false, "nearest_neighbours_Å": {"Te–O": 2.03, "Bi–O": 2.15}, "neighbours": {"Bi": "6 O (2 at 2.15, 2 at 2.33 and 2 at 2.83 Å)", "Te": "6 O (2 at 2.03, 2 at 2.04 and 2 at 2.05 Å) [TeO₆ octahedron, angles 83 to 97°]", "O1": "1 Te at 2.05 Å and 2 Bi at 2.15 and 2.33 Å", "O2": "2 Te at 2.03 and 2.04 Å (140° apart) and 1 Bi at 2.83 Å"}, "shortest_distances_of_other_pairs_Å": {"Bi–Bi": 3.64}, "lowest_mixture_of_other_formulas": [{"formula": "Bi2TeO6", "space_group": "P2_1/c", "share_of_atoms": 0.75, "formation_energy_eV_per_atom": -1.263, "structure_is_from": "our own calculations"}, {"formula": "TeO2", "space_group": "P4_32_12", "share_of_atoms": 0.25, "formation_energy_eV_per_atom": -1.056, "structure_is_from": "the Materials Project"}], "energy_above_that_mixture_meV_per_atom": 117}, "notes_on_the_results": {"notes": ["DFT reaches this structure both by itself and after a learned potential has taken the relaxation's first steps. No distortion of lower symmetry was looked for, except any that an order of spins or orbitals brings, so the crystal may be unstable against one.", "Through its 6 O, Bi shares edges with 2 Bi and 2 Te, and corners with 4 Te. Through its 6 O, Te shares edges with 2 Bi, and corners with 4 Bi and 4 Te (Te–O–Te 140°).", "The crystal lies 135 meV per atom above another structure of this formula, one from the Materials Project in space group Cc. That structure has a formation energy of −1.229 eV per atom and 14.0 Å³ per atom, and is listed with 24 atoms in its primitive cell. On its own mesh of k-points, that structure's gap is 3.1 eV in r²SCAN.", "No moments survive from a start with parallel spins.", "Its electrons could fill whole bands, but these overlap the next by at least 0.99 eV."]}, "run_times": {"relaxation_and_ground_state": ["The learned potential PET-MAD, first guess at the structure, which DFT may not use (12 atoms): 13 s on 4 vCPUs (AMD EPYC).", "r²SCAN single point, 4 runs (12 atoms): from 8 s (120 k-points, light settings) to 16 s (60 k-points, spin-polarised) on 4 vCPUs (AMD EPYC), summing to 52 s.", "r²SCAN single point (12 atoms, 540 k-points): 11 s on 16 vCPUs (AMD EPYC).", "r²SCAN relaxation, 2 runs (12 atoms): 9 s (100 k-points, 6 steps) and 11 s (243 k-points, 7 steps) on 16 vCPUs (AMD EPYC).", "r²SCAN single point with band energies (12 atoms, 288 k-points, bands at 421 k-points): 14 s on 16 vCPUs (AMD EPYC).", "r²SCAN single point with density of states (12 atoms, 135 k-points, 1,080-point k-mesh for the density of states): 10 s on 16 vCPUs (AMD EPYC).", "r²SCAN+SOC single point with density of states (12 atoms, 135 k-points, 1,080-point k-mesh for the density of states): 34 s on 16 vCPUs (AMD EPYC).", "Together these used 28 vCPU-minutes."]}}